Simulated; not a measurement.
{"formula": "SbAs3", "space_group": "Pmmn", "property": "Bader charges", "method": {"name": "r²SCAN, with Bader's analysis of the density", "program": "our DFT code", "known_error": "In our tests on over 100 crystals, our DFT code's and VASP's mean charges of an element differed by 0.01 e in the median, and by about 0.3 e at most, in perchlorates, where our DFT code's match a calculation with all the electrons."}, "notes": ["A Bader charge is not an oxidation state: in a salt it's usually smaller, and in an alloy it also counts how the atoms share the space.", "Our own script averages the atoms' charges, and gives any maximum of the density on a bond between two like atoms of a non-metal or metalloid to those atoms.", "Electrons between the atoms, as in an electride, count as an atom's unless the density has a maximum there.", "The values leave out spin–orbit coupling."], "caution": "The crystal's structure or ground state is in some doubt; see the notes after the results.", "values": {"mean_charges_e": {"Sb": 0.43, "As": -0.14}, "mean_basin_volumes_Å3": {"Sb": 26.3, "As": 23.8}}, "structure": {"origin_choice": 2, "cell": {"a": 5.695, "b": 7.642, "c": 4.488}, "sites": [["Sb", "2a", 0.25, 0.25, 0.0456], ["As", "2b", 0.25, 0.75, 0.0856], ["As", "4e", 0.25, 0.5062, 0.449]], "relaxed_in": "r²SCAN", "starting_structure": "a calculated one from the Alexandria database"}, "ground_state": {"method": "r²SCAN", "program": "our DFT code", "energy_above_hull_meV_per_atom": 38, "magnetic_order": "none"}, "notes_on_the_results": {"notes": ["The remaining notes are on the crystal's structure and ground state.", "Another structure of this formula, one from Alexandria in space group R-3m, whose strongest bonds, judged by their lengths, form layers, lies 21 meV per atom below the crystal."]}, "run_times": {"this_property": ["Our DFT code, r²SCAN single point with Bader charges (8 atoms, 480 k-points): 30 s on 4 vCPUs (Intel Xeon)."]}}